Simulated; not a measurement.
{"formula": "HgZn2S3", "space_group": "Fdd2", "property": "dielectric response", "method": {"name": "r²SCAN perturbation theory, at 0 K", "program": "dft", "known_error": "In our tests against measurements, in r²SCAN, electronic permittivities of main-group and closed-shell compounds were typically 4% too high (65 crystals), and static ones under 20 were 4% off (85, mostly measured at room temperature)."}, "notes": ["In our tests on crystals that have gaps under 1.5 eV and no Pb or Bi, the electronic permittivity was up to 40% off.", "The indices and the reflectance, at normal incidence, hold well below the gap and above the vibrations, and the polarisability is by Clausius and Mossotti's relation. A single permittivity is a mean over directions, and the single index and the reflectance follow from the mean electronic permittivity. The principal indices are listed lowest first, and the birefringence is their spread.", "Tensors have x along a and y in the plane of a and b, and a Born tensor is that of the atom at its site's listed position, with a row for each direction of the field. An element's sites are numbered in the structure's order.", "The listed frequencies are harmonic, at Γ and transverse, with each degenerate set given once. Stability away from Γ wasn't calculated.", "The static permittivity is for a cell that keeps its shape, so it leaves out any part from a piezoelectric strain.", "The values leave out spin–orbit coupling.", "The remaining notes are on the crystal's structure and ground state.", "The gap in r²SCAN is typically 20 to 30% too narrow, by our tests."], "caution": "Some of these results are doubtful; see the notes after them.", "values": {"static_permittivity": 11.7, "electronic_permittivity": 6.4, "ionic_permittivity": 5.33, "refractive_index": 2.53, "principal_refractive_indices": [2.514, 2.531, 2.542], "birefringence": 0.028, "reflectance_below_the_gap": 0.188, "electronic_polarisability_Å3_per_formula_unit": 19.8, "static_permittivity_tensor": [[11.5, 0, 0], [0, 11.5, 0], [0, 0, 12.2]], "electronic_permittivity_tensor": [[6.46, 0, 0], [0, 6.4, 0], [0, 0, 6.32]], "born_charges_e": [{"site": "Hg", "mean": 2.52, "tensor": [[2.51, -0.09, 0.03], [0.08, 2.52, 0.04], [0.02, -0.05, 2.51]]}, {"site": "Zn1", "mean": 2.1, "tensor": [[2.12, -0.26, 0], [0.26, 2.1, 0], [0, 0, 2.09]]}, {"site": "Zn2", "mean": 2.06, "tensor": [[2.04, 0.25, 0], [-0.25, 2.1, 0], [0, 0, 2.04]]}, {"site": "Zn3", "mean": 2.08, "tensor": [[2.09, 0.1, -0.04], [-0.1, 2.06, 0.16], [-0.02, -0.16, 2.07]]}, {"site": "S1", "mean": -2.19, "tensor": [[-2.17, -0.01, -0.04], [0.02, -2.2, 0.04], [-0.01, 0.01, -2.21]]}, {"site": "S2", "mean": -2.29, "tensor": [[-2.31, 0.08, -0.01], [0, -2.29, 0.05], [0, 0.02, -2.27]]}, {"site": "S3", "mean": -2.19, "tensor": [[-2.21, -0.06, 0.01], [-0.03, -2.2, -0.01], [-0.01, -0.02, -2.17]]}], "infrared_active_frequencies_cm-1": [32, 33, 35, 43, 44, 45, 54, 60, 61, 67, 78, 80, 91, 95, 101, 103, 108, 128, 143, 151, 155, 167, 172, 173, 178, 227, 231, 239, 243, 249, 250, 263, 266, 266, 274, 276, 278, 280, 287, 289, 292, 293, 305, 308, 312, 313, 315, 317, 319, 327, 329, 332], "permittivity_that_each_adds": [0.06, 0.05, 0.0, 0.01, 0.0, 0.11, 0.37, 0.2, 0.12, 0.17, 0.06, 0.0, 0.0, 0.02, 0.04, 0.0, 0.0, 0.0, 0.06, 0.01, 0.04, 0.0, 0.0, 0.0, 0.0, 0.8, 0.83, 1.16, 0.44, 0.4, 0.0, 0.0, 0.0, 0.0, 0.04, 0.1, 0.0, 0.1, 0.0, 0.0, 0.01, 0.0, 0.0, 0.01, 0.0, 0.03, 0.0, 0.0, 0.0, 0.02, 0.04, 0.0], "other_optical_frequencies_cm-1": [36, 42, 53, 81, 87, 117, 157, 184, 250, 253, 273, 280, 300, 306, 311, 320, 326], "highest_polar_longitudinal_frequency_cm-1": 338}, "structure": {"cell": {"a": 7.88, "b": 23.652, "c": 11.056}, "sites": [["Hg", "16b", 0.0033, 0.1707, 0], ["Zn", "8a", 0, 0, 0.4993], ["Zn", "8a", 0, 0, 0.9994], ["Zn", "16b", 0.0003, 0.165, 0.4996], ["S", "16b", 0.0012, 0.2584, 0.1338], ["S", "16b", 0.0161, 0.4207, 0.6224], ["S", "16b", 0.0174, 0.0824, 0.617]], "relaxed_in": "r²SCAN", "starting_structure": "a calculated one from the Alexandria database"}, "ground_state": {"method": "r²SCAN", "program": "dft", "energy_above_hull_meV_per_atom": 21, "magnetic_order": "none"}, "notes_on_the_results": {"notes": ["The k-mesh may be coarse for the vibrations. It wasn't refined further, since a small error in their forces would change the static permittivity by under 4%.", "The least direct gap is only 1.46 eV in r²SCAN, whose gaps are usually too narrow, so the electronic permittivity and the figures that grow with it may be too large. In our tests r²SCAN's ε∞ was 7% above measurement in GaAs, but 29% in Cu₂O, whose band edge has d states.", "Of the 5.33 that the ions add to the mean permittivity, 1.16 comes from the vibration at 239 cm⁻¹ (kinetic energy 73% S and 24% Zn), 0.83 from that at 231 cm⁻¹ (82% S and 13% Zn) and 0.80 from that at 227 cm⁻¹ (80% S and 16% Zn). The lowest vibration that adds 0.1 or more is at 45 cm⁻¹ (77% Hg and 14% Zn), and adds 0.11. The polar vibrations' mean frequency, weighted by what each adds and taken over inverse squares, is 107 cm⁻¹. That leaves out those under 33 cm⁻¹, which together add only 0.06.", "The lowest optical vibration's kinetic energy is 84% Hg, and the highest one's 89% S and 11% Zn."]}, "run_times": {"this_property": ["r²SCAN DFPT Γ-point phonons, permittivity and Born charges with their ground state (24 atoms, 48 k-points, further k-points of its own for the field's response): 6.1 min on 16 vCPUs (AMD EPYC)."]}}